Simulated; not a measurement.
{"formula": "BiAlO3", "space_group": "P4mm", "property": "spin–orbit splittings at the band edges", "method": {"name": "r²SCAN with spin–orbit coupling", "program": "dft", "known_error": "In our tests on 11 semiconductors with no atom heavier than tellurium, r²SCAN's split-off energies were typically 5% under the measured ones (in Carrier and Wei, arXiv:cond-mat/0403409), while its gaps are usually too narrow, and its spin splittings have had only one test against measurement (Sakano et al., arXiv:1205.3005)."}, "notes": ["The bands, and so the gap, were made self-consistent with spin–orbit coupling, with no atom moved.", "Coordinates of k are in the reciprocal axes of the conventional cell.", "The remaining notes are on the crystal's structure and ground state.", "With spin–orbit coupling a gap in r²SCAN is usually too narrow, so it needn't be nearer the real one than the gap without."], "caution": "The crystal's structure or ground state is in some doubt; see the notes after the results.", "structure": {"cell": {"a": 3.624, "c": 4.497}, "sites": [["Bi", "1a", 0, 0, 0], ["Al", "1b", 0.5, 0.5, 0.4384], ["O", "1b", 0.5, 0.5, 0.8315], ["O", "2c", 0.5, 0, 0.3231]], "relaxed_in": "r²SCAN", "starting_structure": "a calculated one from the Open Quantum Materials Database"}, "values": {"r²SCAN_gap_without_the_coupling_eV": 2.35, "r²SCAN_gap_with_the_coupling_eV": 2.01, "valence_top_at": "near k = (0.49, 0, 0)", "conduction_bottom_at": "near k = (0.01, 0, 0.5)", "valence_spin_splitting_meV": 23, "valence_spin_splitting_coefficient_α_eV_Å": 0.48, "conduction_spin_splitting_meV": 3, "conduction_spin_splitting_coefficient_α_eV_Å": 0.13}, "ground_state": {"method": "r²SCAN", "program": "dft", "energy_above_hull_meV_per_atom": 54, "magnetic_order": "none"}, "notes_on_the_results": {"notes": ["Without the coupling, neither edge is a threefold level that lies clear of the other bands, so no split-off energy is given.", "Spins at the valence edge: the band's two branches lie 23 meV apart. The edge lies 0.024 Å⁻¹ from X, where time reversal makes them meet, and 5.1 meV higher than the band there. Near X they part by 2αk, with a linear coefficient α of 0.48 eV Å along [1 0 0], 0.38 along [0 1 0], and next to nothing at right angles to both. The spins circle round the point at right angles to k, in Rashba's pattern. Their component along any one axis makes up at most 63% of their squared length, with each direction of k weighted by its splitting squared. The points that are equivalent to it, or nearly, have other axes, and over them all the share is 50%. Rashba's pattern makes up 98% of the spins' squared length, with the same weights.", "Spins at the conduction edge: the band's two branches lie 3.2 meV apart. The edge lies 0.012 Å⁻¹ from Z, where time reversal makes them meet, and under 1 meV lower than the band there. Near Z they part by 2αk, with a linear coefficient α of 0.13 eV Å across [0 0 1] and next to nothing along it. The spins circle round the point at right angles to k, in Rashba's pattern. Their component along any one axis makes up at most 50% of their squared length, with each direction of k weighted by its splitting squared. Rashba's pattern makes up 100% of the spins' squared length, with the same weights.", "The remaining notes are on the crystal's structure and ground state.", "Another structure of this formula, one built by analogy with a form of BiGaO₃, in space group Pcca, lies 8 meV per atom below the crystal.", "Without spin–orbit coupling, a wide gap in r²SCAN of an oxide of Bi is typically within about 10% of the measured edge of absorption."]}, "run_times": {"this_property": ["r²SCAN+SOC single point with band energies (5 atoms, 150 k-points, with a search for the band edges over many further k-points): 14 s on 4 vCPUs (AMD EPYC)."]}}